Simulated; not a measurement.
{"formula": "Ca3Rh2As2", "space_group": "Pbcm", "property": "orbital make-up of the electronic states", "method": {"name": "r²SCAN, with Löwdin's projections of the states", "program": "our DFT code", "known_error": "In our tests on 61 crystals, our DFT code and VASP agreed within 0.05 eV on a centre and 1 point on a share nine times in ten, but another choice of orbitals often changes a share by 10 to 60% of itself, and typically moves a centre by 0.1 eV, or by 0.3 for an early metal's d and 0.7 for a metal's p."}, "notes": ["Our DFT code projects the states on free atoms' orbitals, made orthogonal by Löwdin's method, and our own script averages over energy, so counts and shares are approximate.", "A shell's centre is the mean energy of the middle 80% of its filled states, over all its element's atoms, and its marks are the means around their 10% and 90% points. Its count includes its share of the bonds, so a formally empty shell has one too.", "Energies are from the Fermi level, and states are counted down to −12 eV, or −17 for As 4s and As 4p. A shell may have gaps between its marks, so its centre is a mean and needn't be a level. Weight in a distant band can pull a mark far out, and the centre too.", "Densities of states are of both spins, and are converged to about 5%, except beside narrow peaks and in dips. Those at the Fermi level are averaged over about 0.1 eV, so beside a steep edge they take in its tail.", "The rest of the states lies in shells that aren't named, such as most elements' outer s, or in no orbital, as between the atoms. Most metals' empty p shells aren't projected on, so their neighbours' counts and shares take in part of that weight.", "The empty d shell of Ca is projected on for the shares, and not for the counts.", "The d shell of Ca is wide enough to take in part of the neighbours' states, so its weight at the Fermi level can be too high."], "structure": {"cell": {"a": 5.562, "b": 7.992, "c": 13.234}, "sites": [["Ca", "4d", 0.1341, 0.2501, 0.25], ["Ca", "8e", 0.365, 0.6126, 0.1032], ["Rh", "8e", 0.1319, 0.5258, 0.5863], ["As", "4c", 0.1069, 0.25, 0], ["As", "4d", 0.3546, 0.9001, 0.25]], "relaxed_in": "r²SCAN", "starting_structure": "a calculated one from the Alexandria database"}, "values": {"filled_shells": {"Rh 4d": {"electrons_per_atom": 8.7, "centre_eV": -2.49, "lower_mark_eV": -4.5, "upper_mark_eV": -1.2}, "As 4s": {"electrons_per_atom": 1.7, "centre_eV": -11.53, "lower_mark_eV": -12.1, "upper_mark_eV": -8.7}, "As 4p": {"electrons_per_atom": 4.3, "centre_eV": -3.55, "lower_mark_eV": -5.3, "upper_mark_eV": -1.1}}, "states_at_the_fermi_level_per_eV_per_atom": 0.25, "mean_states_per_eV_per_atom_in_ranges_from_the_fermi_level": {"−1.5 to 0 eV": 0.5, "−0.3 to 0 eV": 0.29, "0 to 0.3 eV": 0.23, "0 to 1.5 eV": 0.48}, "shares_at_the_fermi_level_percent": {"Rh 4d": 35, "Ca 3d": 24, "As 4p": 24, "As 4s": 2, "the rest": 16}, "states_at_the_fermi_level_per_eV_per_atom_of_its_element": {"Ca 3d": 0.14, "Rh 4d": 0.3, "As 4s": 0.015, "As 4p": 0.2}}, "ground_state": {"method": "r²SCAN", "program": "our DFT code", "energy_above_hull_meV_per_atom": 0, "magnetic_order": "none"}, "notes_on_the_results": {"notes": ["Within 1.5 eV of the Fermi level the density of states, per eV and atom and averaged over about 0.1 eV, is highest (1.10) at −1.35 eV. It stays above half of that from −2.93 to −0.93 eV, which reaches beyond those 1.5 eV. Within 1.5 eV of the Fermi level it is lowest (0.15) at −0.55 eV."]}, "run_times": {"this_property": ["Our DFT code, r²SCAN single point with density of states, 2 runs (28 atoms, 105 k-points, 540-point k-mesh for the density of states): 3.1 to 4.3 min each on 16 vCPUs (Intel Xeon).", "Of these, the runs added for the analysis of the shells (methods run: r²SCAN) used 69 vCPU-minutes.", "Of these, the runs added for the analysis of the Fermi level (methods run: r²SCAN) used 50 vCPU-minutes.", "A calculation may also rest on runs that weren't added for it."]}}